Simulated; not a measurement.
{"formula": "Fe2Ni6Ge", "space_group": "C2/m", "property": "electric field gradients and quadrupole couplings", "method": {"name": "r²SCAN", "program": "our DFT code", "known_error": "In our tests on 74 crystals, none a known magnet or with a U, 83 quadrupole couplings lay typically 10% from the measured ones, but small ones can be far off, and in four salts with nearly degenerate d orbitals Fe's Mössbauer splittings were mostly 1.6 to 3 times too large."}, "notes": ["The gradients are for atoms at rest. Vzz is the tensor's principal value of largest size. A coupling is the size of eQVzz/h, for the isotope's tabulated quadrupole moment Q (Stone, IAEA, INDC(NDS)-0833, 2021). A site's number counts its element's sites in the structure's order.", "The gradients are those of the magnetic state, whose order, uneven filling of the orbitals or slight distortion can give a site a gradient or an asymmetry that the structure's symmetry forbids. Where it makes a site's atoms differ, the largest is given. An NQR line leaves out the hyperfine field of that order, which would split it.", "The remaining notes are on the crystal's structure and ground state.", "r²SCAN puts the magnetic metals Cr, Fe and Co too low in energy beside many of their compounds, so one that has been made can seem unstable, most of all where that element is among its competing phases.", "r²SCAN can give a metal moments that are too large, or that the real one lacks, and can choose the wrong order."], "caution": "Some of these results are doubtful; see the notes after them.", "values": {"sites": {"Fe": {"Vzz_1e21_V_per_m2": -0.81, "asymmetry": 0.35}, "Ni1": {"Vzz_1e21_V_per_m2": 2.18, "asymmetry": 0.37, "isotope": "61Ni", "quadrupole_coupling_size_MHz": 8.52, "highest_NQR_line_MHz": 4.36}, "Ni2": {"Vzz_1e21_V_per_m2": -2.56, "asymmetry": 0.04, "isotope": "61Ni", "quadrupole_coupling_size_MHz": 10.0, "highest_NQR_line_MHz": 5.02}, "Ni3": {"Vzz_1e21_V_per_m2": -1.86, "asymmetry": 0.46, "isotope": "61Ni", "quadrupole_coupling_size_MHz": 7.27, "highest_NQR_line_MHz": 3.76}, "Ge": {"Vzz_1e21_V_per_m2": 1.8, "asymmetry": 0.05, "Vzz_axis": "at 73° to its shortest bond (to Ni)", "isotope": "73Ge", "quadrupole_coupling_size_MHz": 8.53, "highest_NQR_line_MHz": 1.42}}}, "structure": {"cell": {"a": 7.772, "b": 3.605, "c": 7.457, "beta": 106.12}, "sites": [["Fe", "4i", 0.3187, 0, 0.7611], ["Ni", "4i", 0.0041, 0, 0.3318], ["Ni", "4i", 0.336, 0, 0.4469], ["Ni", "4i", 0.3393, 0, 0.1085], ["Ge", "2a", 0, 0, 0]], "relaxed_in": "r²SCAN", "starting_structure": "a calculated one from the Alexandria database"}, "ground_state": {"method": "r²SCAN", "program": "our DFT code", "energy_above_hull_meV_per_atom": 61, "magnetic_order": "ferromagnetic"}, "notes_on_the_results": {"notes": ["By Löwdin's projections, Ge's p orbital along the axis of Vzz holds 1.14 electrons, and the two across it 1.15 each on average. These counts move charge from anions to cations, so they compare only between sites with like neighbours, and to about 0.03 electron. In our tests an imbalance of under 0.2 electron followed the gradient poorly.", "The gradient at Ni1, Ni2 and Ni3 is less sure than the known error says. In our repeats of gradients over 0.3 × 10²¹ V/m² that passed our other checks, our DFT code's and VASP's sizes differed by over a quarter at 17 of 48 sites of Ni and 12 of 44 of Ir, against 4% of all others.", "At Fe, Ni1, Ni2 and Ni3, a coarser mesh of k-points may change the gradient by up to a quarter, or by 0.04 × 10²¹ V/m² where it is small."]}, "run_times": {"this_property": ["Our DFT code, r²SCAN single point with electric field gradients, 2 runs (9 atoms, spin-polarised): 2.0 min (1,944 k-points) and 6.8 min (4,608 k-points) on 16 vCPUs (AMD EPYC).", "Our DFT code, r²SCAN single point (9 atoms, 960 k-points, spin-polarised): 79 s on 16 vCPUs (AMD EPYC).", "Together these used 2.7 vCPU-hours."]}}